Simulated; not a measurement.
{"formula": "CdO", "space_group": "Fm-3m", "property": "sound speeds, the Debye temperature, and rough estimates of the thermal conductivity", "method": {"name": "Christoffel's equation for sound, starting from the crystal as relaxed in vdW-DF3-opt2", "program": "VASP 6.6.1", "run_in": "vdW-DF3-opt2", "by_quantity": ["Debye temperature, longitudinal speed of sound, transverse speed of sound: vdW-DF3-opt2, from the elastic constants"], "in_general": "The elastic constants, from strained cells in the ground state's own method, give the speeds and the Debye temperature. Cahill's model gives the conductivity of a glass, and Slack's formula a rough one for the crystal, with no scattering calculated and the anharmonicity guessed from Poisson's ratio. In our test on 51 measured crystals, with r²SCAN's elastic constants, Slack's was typically off by a factor of 2.6, either way. The ground state's own program gives the stresses. Our own scripts fit the elastic constants to them, and apply the published formulas."}, "structure": {"cell": {"a": 4.717}, "sites": [["Cd", "4a", 0, 0, 0], ["O", "4b", 0.5, 0.5, 0.5]], "relaxed_in": "vdW-DF3-opt2", "starting_structure": "a measured one from the Crystallography Open Database"}, "values": {"longitudinal_sound_speed_of_a_polycrystal_in_km/s": 5.02, "shear_sound_speed_of_a_polycrystal_in_km/s": 2.45, "Debye_mean_of_the_sound_speeds_in_km/s": 2.75, "highest_sound_speed_in_any_direction_in_km/s": 5.06, "lowest_sound_speed_in_any_direction_in_km/s": 2.4, "acoustic_impedance_of_a_polycrystal_in_MRayl": 40.8, "Debye_temperature_from_the_elastic_constants_in_K": 347, "least_lattice_thermal_conductivity_at_300_K_by_Cahill's_model_in_W/(m_K)": 0.89, "lattice_thermal_conductivity_at_300_K_by_Slack's_formula_in_W/(m_K)": null}, "notes_on_the_results": {"notes": ["Sound, from the elastic constants by VASP's vdW-DF3-opt2: in a polycrystal 5.02 km/s lengthwise and 2.45 in shear, from a bulk modulus of 139 GPa, a shear modulus of 48.7 GPa and a density of 8.13 g/cm³. Its acoustic impedance is 40.8 MRayl.", "The three waves' speeds in km/s are 5.06, 2.40 and 2.40 along a. Over all directions they range from 2.40 to 5.06.", "Debye temperature: 347 K, from a mean speed of 2.75 km/s, which is over the single crystal's directions and weights the slowest waves most.", "Cahill's model gives 0.89 W/(m K) at 300 K for the conductivity that its lattice would have as a glass, which is roughly the least that it could have.", "In vdW-DF3-opt2 it is a metal, whose electrons carry and scatter heat, so Slack's estimate is left out."]}, "run_times": {"this_calculation": ["The learned potential PET-OMat, finite-difference Hessian to precondition DFT's relaxation, 2 runs (2 atoms): 1 s each on 4 vCPUs (AMD EPYC).", "VASP, vdW-DF3-opt2 relaxation in a fixed cell for the elastic constants, 2 runs (2 atoms, 24×24×24 k-mesh, 1 step): 75 to 83 s each on 16 vCPUs.", "Together these used 42 vCPU-minutes."]}}